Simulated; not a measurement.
{"formula": "ScZr2Ag6", "space_group": "R-3m", "property": "relaxed structure and formation energy", "method": {"name": "r²SCAN", "program": "dft", "known_error": "On alloys and other crystals with few anions or none in our tests, it missed measured formation enthalpies by 0.05 eV per atom and volumes by 1.5% on average. Its competing phases and elements may have used any of our builds. Put on one zero, their energies agreed within 0.13 meV per atom in nine of ten, but about one magnetic run in fifty ended in another state."}, "notes": ["A learned potential took the relaxation's first steps, and DFT finished it. No distortion of lower symmetry was looked for, except any that an order of spins or orbitals brings, so the crystal may be unstable against one.", "The hull is built from a list of measured and predicted phases of these elements, in the same method. Most of those were relaxed by a learned potential and then loosely by DFT, which in a few left the potential's cell as it was.", "In our tests the cohesive energies of 22 transition metals missed by 0.4 eV per atom on average, and a compound carries its elements' errors in proportion.", "The states at the Fermi level are averaged over about 0.1 eV.", "The formation energy is relative to hcp Sc (ferromagnetic in r²SCAN, unlike the real metal; the moments lower that metal by about 40 meV per Sc atom), ω-Zr (lower in r²SCAN than its usual form) and fcc Ag.", "Our list of phases has no other structure of this formula, so none was compared."], "caution": "Some of these results are doubtful; see the notes after them.", "structure": {"cell": {"a": 8.199, "c": 8.715}, "sites": [["Sc", "3a", 0, 0, 0], ["Zr", "6c", 0, 0, 0.3392], ["Ag", "18g", 0.3343, 0, 0.5]], "relaxed_in": "r²SCAN", "before_relaxation": {"source": "a calculated one from the Alexandria database", "space_group": "R-3m", "cell": {"a": 8.306, "c": 8.697}, "sites": [["Sc", "3a", 0, 0, 0], ["Zr", "6c", 0, 0, 0.3399], ["Ag", "18g", 0.3341, 0, 0.5]]}}, "values": {"formation_energy_eV_per_atom": -0.074, "energy_above_hull_meV_per_atom": 84, "cohesive_energy_eV_per_atom": 3.7, "band_gap_eV": 0.0, "states_at_fermi_level_per_eV_per_atom": 0.79, "unenhanced_sommerfeld_coefficient_mJ_per_K2_per_mol_of_atoms": 1.87, "density_g_per_cm3": 8.59, "volume_Å3_per_atom": 18.79, "magnetic_order": "antiferromagnetic", "kind_of_order_is_decided_in_this_method": false, "net_moment_μB_per_formula_unit": 0.0, "dimensions_of_bonding": 3, "is_polar": false, "nearest_neighbours_Å": {"Ag–Ag": 2.72, "Zr–Zr": 2.8, "Sc–Zr": 2.96}, "neighbours": {"Sc": "2 Zr at 2.96 Å and 12 Ag at 3.09 Å", "Zr": "1 Zr at 2.80 Å, 1 Sc at 2.96 Å and 12 Ag (6 at 3.08 and 6 at 3.12 Å)", "Ag": "5 Ag (1 at 2.72, 2 at 2.74 and 2 at 2.91 Å), 4 Zr (2 at 3.08 and 2 at 3.12 Å) and 2 Sc at 3.09 Å"}, "lowest_mixture_of_other_formulas": [{"formula": "ScAg4", "space_group": "I4/m", "share_of_atoms": 0.556, "formation_energy_eV_per_atom": -0.187, "structure_is_from": "the Materials Project"}, {"formula": "ZrAg", "space_group": "P4/nmm", "share_of_atoms": 0.444, "formation_energy_eV_per_atom": -0.123, "structure_is_from": "the Materials Project"}], "energy_above_that_mixture_meV_per_atom": 84}, "notes_on_the_results": {"notes": ["The magnetic order is undecided, since the lowest states are too close to rank with confidence. DFT often gives a metal weak moments that the real one lacks, so this one's may not be real."]}, "run_times": {"relaxation_and_ground_state": ["The learned potential PET-MAD, first guess at the structure, which DFT may not use (9 atoms): 10 s on 4 vCPUs (Intel Xeon).", "r²SCAN single point, 6 runs (9 atoms): from 10 s (196 k-points, light settings) to 42 s (196 k-points, spin-polarised, light settings) on 4 vCPUs, summing to 1.9 min.", "r²SCAN single point, 7 runs (spin-polarised): from 10 s (18 atoms, 98 k-points, light settings) to 42 s (9 atoms, 686 k-points) on 16 vCPUs, summing to 2.3 min.", "r²SCAN relaxation, 2 runs (spin-polarised): 25 s (9 atoms, 250 k-points, 5 steps) and 75 s (18 atoms, 7×7×7 k-mesh, 8 steps) on 16 vCPUs.", "r²SCAN single point with band energies (18 atoms, 7×7×7 k-mesh, bands at 91 k-points, spin-polarised): 36 s on 16 vCPUs (AMD EPYC).", "Together these used 82 vCPU-minutes."]}}